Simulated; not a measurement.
{"formula": "SrMgIn2", "space_group": "Cmcm", "property": "relaxed structure and formation energy", "method": {"name": "r²SCAN", "program": "dft", "known_error": "On alloys and other crystals with few anions or none in our tests, it missed measured formation enthalpies by 0.05 eV per atom and volumes by 1.5% on average. Its competing phases and elements may have used any of our builds. Put on one zero, their energies agreed within 0.13 meV per atom in nine of ten, but about one magnetic run in fifty ended in another state."}, "notes": ["A learned potential took the relaxation's first steps, and DFT finished it. No distortion of lower symmetry was looked for, except any that an order of spins or orbitals brings, so the crystal may be unstable against one.", "The hull is built from a list of measured and predicted phases of these elements, in the same method. Most of those were relaxed by a learned potential and then loosely by DFT, which in a few left the potential's cell as it was.", "The states at the Fermi level are averaged over about 0.1 eV.", "The formation energy is relative to fcc Sr (ferromagnetic in r²SCAN, unlike the real metal; the moments lower that metal by about 8 meV per Sr atom), hcp Mg and tetragonal In."], "values": {"formation_energy_eV_per_atom": -0.419, "energy_above_hull_meV_per_atom": 53, "cohesive_energy_eV_per_atom": 2.49, "band_gap_eV": 0.0, "states_at_fermi_level_per_eV_per_atom": 0.4, "unenhanced_sommerfeld_coefficient_mJ_per_K2_per_mol_of_atoms": 0.94, "density_g_per_cm3": 5.02, "volume_Å3_per_atom": 28.27, "magnetic_order": "none", "dimensions_of_bonding": 3, "is_polar": false, "nearest_neighbours_Å": {"In–In": 2.94, "Mg–In": 3.07, "Sr–In": 3.42}, "neighbours": {"Sr": "10 In (4 at 3.42, 2 at 3.75 and 4 at 3.87 Å) and 5 Mg (2 at 3.52, 1 at 3.54 and 2 at 3.98 Å)", "Mg": "6 In (2 at 3.07 and 4 at 3.10 Å) and 5 Sr (2 at 3.52, 1 at 3.54 and 2 at 3.98 Å)", "In": "2 In at 2.94 and 3.01 Å, 3 Mg (1 at 3.07 and 2 at 3.10 Å) and 5 Sr (2 at 3.42, 1 at 3.75 and 2 at 3.87 Å)"}, "lowest_mixture_of_other_formulas": [{"formula": "SrMg2In2", "space_group": "I4/mmm", "share_of_atoms": 0.625, "formation_energy_eV_per_atom": -0.382, "structure_is_from": "the Materials Project"}, {"formula": "SrIn2", "space_group": "P6_3/mmc", "share_of_atoms": 0.375, "formation_energy_eV_per_atom": -0.621, "structure_is_from": "the Materials Project"}], "energy_above_that_mixture_meV_per_atom": 53}, "structure": {"cell": {"a": 5.063, "b": 11.961, "c": 7.47}, "sites": [["Sr", "4c", 0, 0.0899, 0.25], ["Mg", "4c", 0, 0.7943, 0.25], ["In", "8f", 0, 0.3785, 0.0535]], "relaxed_in": "r²SCAN", "before_relaxation": {"source": "a calculated one from the Alexandria database", "space_group": "Cmcm", "cell": {"a": 5.061, "b": 12.012, "c": 7.568}, "sites": [["Sr", "4c", 0, 0.0868, 0.25], ["Mg", "4c", 0, 0.7936, 0.25], ["In", "8f", 0, 0.376, 0.0523]]}}, "notes_on_the_results": {"notes": ["Another structure of this formula, one from Alexandria in space group Pnma, lies 27 meV per atom below the crystal. That structure has a formation energy of −0.446 eV per atom and 27.8 Å³ per atom, and is listed with 16 atoms in its primitive cell. On its own mesh of k-points, that structure's gap is zero in r²SCAN.", "No moments survive from a start with parallel spins."]}, "run_times": {"relaxation_and_ground_state": ["The learned potential PET-MAD, first guess at the structure, which DFT may not use (8 atoms): 12 s on 4 vCPUs (AMD EPYC).", "r²SCAN single point, 4 runs (8 atoms): from 8 s (160 k-points, light settings) to 34 s (160 k-points, spin-polarised, light settings) on 4 vCPUs (Intel Xeon), summing to 92 s.", "r²SCAN relaxation (8 atoms, 192 k-points, 5 steps): 8 s on 16 vCPUs (AMD EPYC).", "r²SCAN single point with band energies (8 atoms, 192 k-points, bands at 172 k-points): 7 s on 16 vCPUs (AMD EPYC).", "Together these used 11 vCPU-minutes."]}}